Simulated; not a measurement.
{"fragment": "AlI3", "formula": "AlI3", "covered_by": "Cl*, 6 in the cell, or 6.6 a nm²", "face": "CoAl(110)", "about": "Part of a network of reactions for the thermal atomic layer deposition of CoAl on itself. The slab was cut from the crystal at rev-vdW-DF2's lattice (a = 2.839 Å), and is 6.2 Å thick, with its lowest 50% of atoms held and Al and Co outermost. It's the face that NiAl and RhAl have lowest in rev-vdW-DF2, and its surface energy is 5% above that of CoAl's own lowest, (210), at the middle of the film's range of chemical potentials. In rev-vdW-DF2's tests of this slab with Cl, CO and an adatom, a finer k-mesh than the energies' moved an energy of adsorption by up to 0.02 eV (0.8%), a wider cell (where the site was the same) by 0.006 eV (0.3%), and more held layers by 0.04 eV (1.9%), where the percentages are of those energies' mean size. The clean slab has no moment in rev-vdW-DF2, but r²SCAN+rVV10 has a magnetic state that is 41 meV an atom lower, which isn't used.", "method": "Plane-wave PAW DFT in our DFT code. rev-vdW-DF2 made the structures and vibrations, from starts that learned potentials proposed, and r²SCAN+rVV10, optB88-vdW and RPBE are single points on those structures. optB88-vdW is close kin to rev-vdW-DF2, so their agreement shows little. RPBE has no dispersion, so it binds large fragments too weakly, to the slab and to each other. A star marks what is adsorbed. Energies are electronic, with no zero-point energy unless they say so. PET-MAD ran with D3 dispersion. The slab is Al32Co32, with its lowest 32 atoms held, in a cell of 0.91 nm² by 25 Å, with a dipole correction. Its k-mesh is 2×2 shifted for structures and 3×3 shifted for energies, which are extrapolated from a Gaussian smearing of 0.2 eV. Each energy had a search for lower electronic states. rev-vdW-DF2's also tested for a magnet, and the other methods have spin only where it found one. In a bond or a structure the slab's atoms are marked (s) and the layer's (l), and z is from the slab's highest atom under the layer alone. Atoms count as bonded within 1.22 times the sum of their covalent radii plus 0.1 Å, and hollows of different stacking aren't told apart. Wavenumbers are with the slab held still, so by the reduced mass the stretch of a bond to one of its atoms is too low, by up to about half where that atom is much the lighter. The layer is held still too, so the stretch of a heavy atom's bond to one of its light atoms can be several times too low. The layer's copies are spectators, and whatever the equation names is added to them. Every structure has that same count, which stay whole on the slab but are arranged anew, and its energy is taken against the layer alone, as its own search arranged it, which needn't be the lowest way. What is added can squeeze the spectators into the rest of a small cell, which can cost more than on a wide face at this coverage. Only a metal atom that is added, bare or in a complex, may bond to spectators, and not if one of its ligands is their like. Any other bond to one counts as another species, and so as another step. Whether such a layer would form, or last at a process's temperature, isn't tested here.", "the_layer_alone_in_rev-vdW-DF2": {"copies_by_their_bonds": {"Cl to 2 Al and 1 Co": 2, "Cl to 1 Al and 2 Co": 2, "Cl to 1 Al and 1 Co": 2}}, "known_errors": ["Against 9 binding energies of H, O and small molecules on Ru, Rh and Ir, derived from measurements, the mean absolute error was 0.33 eV (29% of the mean size) in rev-vdW-DF2, 0.49 (43%) in r²SCAN+rVV10, 0.33 (29%) in optB88-vdW and 0.29 (25%) in RPBE. In rev-vdW-DF2, all of them were too strong. RPBE's error is mostly that of NH₃ and two alkanes, which it binds too weakly or not at all. In rev-vdW-DF2, 7 differences between them of over 0.2 eV (0.61 on average) were 25% off, and 100% had the right sign. So rev-vdW-DF2 missed our pass mark (0.2 eV and 25%, with differences under 50% off and 85% right in sign). Trends between faces are barely tested. No measured case had a halogen, a precursor or a large ligand, or was on Mo or a compound.", "In all 26 whole reactions that were checked against tabulated enthalpies (of metal halides, carbonyls and RuO₄), all four methods put the way from the gaseous precursor to the film too far uphill, by a mean 1.6 to 1.9 eV a molecule (47% to 57% of the mean size). Their spread doesn't show this error, and how it's shared among the steps is unknown.", "That check is of clean faces. Among spectators only two values were checked, water's binding among O on Ru and CO's barrier to burning among O on Rh (with 0.44 of a layer, against the measured 0.5), and the mean absolute error was 0.18 eV (20% of the mean size) in rev-vdW-DF2, 0.33 (37%) in r²SCAN+rVV10, 0.18 (21%) in optB88-vdW and 0.27 (30%) in RPBE. These are too few for a pass.", "A lower arrangement may exist. A fragment that is no step's reactant has seldom had such a start.", "Of 161 random states and tops on covered faces, a search twice as long from another seed found one lower by over 0.1 eV for 29 (18%), by 1.12 eV at most, and only a higher one for 25. It found one for 1 of the 2 that had none.", "In 14 random cases with no spin in the narrower cells, VASP's r²SCAN+rVV10 gave the saddles' heights over their two ends within 0.008 eV of this program's on average (1.0% of their mean size), and 0.04 eV at worst."], "search": "The learned potential PET-MAD relaxed 56 starts, and then 48 changes to the lowest. The starts brought the free molecule down onto the layer or into a hole in it, or took its poses from the clean face, so a lower form may lie behind a barrier. Some were set aside, as it broke up (3 starts); a spectator rose out of contact with the slab (1 start). Another learned potential relaxed the lowest again. DFT relaxed 6 of the proposed structures.", "reaction": "AlI3(g) → AlI3*", "its_energy_eV": {"covered": {"rev-vdW-DF2": -1.58, "r²SCAN+rVV10": -1.71, "optB88-vdW": -1.49, "RPBE": 0.3, "range": "2.01 eV, 158% of their mean size (0.22 eV without RPBE)", "signs": "differ, but only by RPBE's"}, "clean": {"rev-vdW-DF2": -3.56, "r²SCAN+rVV10": -3.9, "optB88-vdW": -3.36, "RPBE": -2.09}}, "rise_from_the_clean_face_eV": {"rev-vdW-DF2": 1.97, "r²SCAN+rVV10": 2.19, "optB88-vdW": 1.86, "RPBE": 2.4, "range": "0.54 eV, 26% of their mean size (0.33 eV without RPBE)", "signs": "agree"}, "in_rev-vdW-DF2": {"bonded": "Al to 2 Al and 2 Co; I to 2 Al and 2 Co (×2); Al to a spectator's Cl", "bonded_on_the_clean_face": "Al to 2 Al and 2 Co; I to 2 Al and 2 Co (×2)", "bonds_to_the_slab_Å": {"Al1–Co(s)": [2.52, 2.52], "Al1–Al(s)": [2.82, 2.96], "I2–Co(s)": [2.59, 2.65], "I2–Al(s)": [2.79, 3.15], "I3–Co(s)": [2.59, 2.65], "I3–Al(s)": [2.79, 3.15]}, "own_bonds_Å": {"Al1–I2": 2.99, "Al1–I3": 2.99, "Al1–I4": 2.57}, "bader_charge_e": 0.63, "bader_charges_e": {"Al1": 1.83, "I2": -0.29, "I3": -0.29, "I4": -0.63}, "work_function_eV": {"the_layer_alone": 5.31, "with_it": 5.63}, "moment_of_the_cell_μB": 2.13, "wavenumbers_cm-1": "40 56 65 65 90 92 105 125 133 192 325 346", "to_the_nearest_spectators_Å": ["Al1–Cl(l) 2.19", "Al1–Cl(l) 3.34", "I2–Cl(l) 3.44"], "structure_Å": "Al1 0.00 0.00 1.98; I2 -1.37 -2.66 2.01; I3 2.05 2.18 2.01; I4 0.94 -0.67 4.27; Al(s) 1.63 -1.15 -0.21; Al(s) -1.63 1.15 -0.02; Co(s) -0.76 -1.18 -0.11; Co(s) 0.86 1.11 -0.11; Al(s) -3.17 -1.24 -0.15; Al(s) 0.08 -3.52 -0.21; Co(s) -2.34 -3.48 -0.25; Al(s) 0.11 3.40 -0.15; Al(s) 3.35 1.10 -0.21; Co(s) 2.50 3.36 -0.25; Cl(l) -1.72 1.21 2.61; Cl(l) 2.71 -1.91 1.60; Cl(l) -1.24 -6.08 2.36"}, "doubts": ["Some of these results are doubtful; see the notes after them."], "notes_on_the_results": {"doubts": ["AlI3* has a moment, but r²SCAN+rVV10 would make the whole slab a magnet. So that method ran without spin, and its energy includes rev-vdW-DF2's change with spin, of -0.05 eV.", "On PET-MAD 92 of 112 starts of AlI3* on the clean face broke up, so it may split as it lands. Its state is only the lowest that stayed whole.", "In AlI3* on the clean face one Al–I bond is 3.16 Å, against another's 2.51, so that ligand has nearly left.", "In AlI3* on the clean face one Al–I bond is 3.16 Å, against another's 2.51, so that ligand has nearly left."]}, "run_times": ["a search for a fragment's layers with the learned potential PET-MAD (80 atoms): 1,915 s on 16 vCPUs (AMD EPYC).", "anneals by molecular dynamics, and relaxations with a learned potential, and not DFT (70 atoms): 101 s on one shared H100.", "relaxations with a learned potential, and not DFT, 2 runs (70 to 74 atoms): 1 to 2 s each on one shared H100.", "rev-vdW-DF2 relaxation of a slab in our DFT code, 11 runs (70 to 74 atoms): 36 to 127 s each on 16 vCPUs (AMD EPYC, Intel Xeon).", "rev-vdW-DF2 single point on a slab in our DFT code, with a search for lower electronic states, 6 runs (70 to 74 atoms): 26 to 1,406 s each on 16 vCPUs (AMD EPYC, Intel Xeon).", "a search for a fragment's poses with the learned potential PET-MAD (68 atoms): 641 s on 16 vCPUs (AMD EPYC).", "a search for a fragment's poses among spectators with the learned potential PET-MAD (74 atoms): 453 s on 16 vCPUs (AMD EPYC).", "r²SCAN+rVV10 single point on a slab in our DFT code, with a search for lower electronic states, 3 runs (70 to 74 atoms): 97 to 148 s each on 16 vCPUs (AMD EPYC).", "optB88-vdW single point on a slab in our DFT code, with a search for lower electronic states, 3 runs (70 to 74 atoms): 34 to 619 s each on 16 vCPUs (AMD EPYC, Intel Xeon).", "RPBE single point on a slab in our DFT code, with a search for lower electronic states, 3 runs (70 to 74 atoms): 25 to 781 s each on 16 vCPUs (AMD EPYC, Intel Xeon).", "rev-vdW-DF2 force constants of an adsorbate by finite differences in our DFT code (74 atoms): 601 s on 16 vCPUs (Intel Xeon).", "rev-vdW-DF2 relaxation with a molecule's height held in our DFT code, with the learned potential PET-MAD choosing the steps (74 atoms): 120 s on 16 vCPUs (AMD EPYC)."]}